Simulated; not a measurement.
{"formula": "W2MoSe2S4", "space_group": "P3m1", "property": "second-order optical susceptibility", "method": {"name": "r²SCAN perturbation theory to third order, for the electrons at low frequency with the ions held, on the structure from r²SCAN+rVV10", "program": "The DFT code, with our own scripts for the figures over directions", "known_error": "In our tests on CdTe, ZnGeP₂, GaAs and ZnO, whose gaps in r²SCAN are under 1.5 eV, the largest entries were 1.2, 1.2, 1.35 and 3.2 times those measured with infrared light (ZnO's by Zu et al., arXiv:2304.14532), and a smaller entry was far rougher."}, "notes": ["The response has local fields but no excitons, and keeps r²SCAN's own gap, which is about 1.3 eV on its k-mesh, though a mesh can miss the band edges.", "d is half of χ⁽²⁾, in Voigt's notation with x along a and z along c. Symmetry, and Kleinman's at low frequency, gives the entries that aren't listed, and all change sign in the inverted crystal.", "A powder's d is Kurtz and Perry's root mean square over orientations, which ignores phase matching. The largest d is a size, without its sign.", "The values leave out spin–orbit coupling."], "caution": "The crystal's structure or ground state is in some doubt; see the notes after the results.", "values": {"powder_d_pm_per_V": 3.03, "largest_d_with_pump_and_harmonic_polarised_alike_pm_per_V": 4.47, "light_polarised_for_that_d": "along c", "d_pm_per_V": {"d33": -4.47, "d22": 2.72, "d31": 2.15}, "refractive_indices_for_light_polarised": {"across c": 3.716, "along c": 2.259}, "miller_ratio_pm_per_V": 0.003}, "structure": {"cell": {"a": 3.21, "c": 19.653}, "sites": [["W", "1a", 0, 0, 0], ["W", "1b", "1/3", "2/3", 0.3163], ["Mo", "1a", 0, 0, 0.6433], ["Se", "1b", "1/3", "2/3", 0.5572], ["Se", "1b", "1/3", "2/3", 0.7293], ["S", "1a", 0, 0, 0.2375], ["S", "1a", 0, 0, 0.3951], ["S", "1b", "1/3", "2/3", 0.0788], ["S", "1b", "1/3", "2/3", 0.9212]], "relaxed_in": "r²SCAN+rVV10", "starting_structure": "a calculated one from the Alexandria database"}, "ground_state": {"method": "r²SCAN+rVV10", "program": "dft", "energy_above_hull_meV_per_atom": 20, "magnetic_order": "none"}, "notes_on_the_results": {"notes": ["Miller's ratio is the powder's d over the cube of the mean linear susceptibility. The run bounds its own numerical error at 0.02 pm/V in an entry of d.", "The remaining notes are on the crystal's structure and ground state.", "In a separate calculation of its elastic constants at 0 K, a strain lowered the structure's energy, so it came out mechanically unstable. These values are for it undistorted.", "At its size, the gap in r²SCAN+rVV10 is typically 20 to 40% too narrow, by our tests, and can be under half the real one."]}, "run_times": {"this_property": ["r²SCAN DFPT Raman tensors and χ⁽²⁾ with their ground state (9 atoms, 98 k-points, 507-point k-mesh for the density and further k-points of its own for the field's response): 3.5 min on 16 vCPUs (Intel Xeon)."]}}